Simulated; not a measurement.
{"material": "Al0.75Sc0.25N with Ca on 2.08% of the cation sites and Si on 2.08% of the cation sites, stress-free", "series": ["Al0.75Sc0.25N with 1 X on cation sites and 1 Si on cation sites, in a cell of 48 formula units, stress-free: the element X changes", "Al0.75Sc0.25N with 1 Ca on cation sites and 1 X on cation sites, in a cell of 48 formula units, stress-free: the element X changes", "Al0.75Sc0.25N with n Ca on cation sites and n Si on cation sites, in a cell of 48 formula units, stress-free: the number n changes"], "method": "Plane-wave PAW DFT in our DFT code, with static nuclei, in a neutral periodic cell of 48 formula units, Al34Sc12SiCaN48. Structures were searched with the learned potential PET-MAD, which also proposed the steps, and relaxed on r²SCAN+rVV10's forces at the k-point (¼, ¼, ¼). Values in r²SCAN, PBEsol and LDA are each relaxed again in that functional, on its own lattice, and HSE06's are single points on the r²SCAN+rVV10 structures. Energies, gaps and charges are taken on four k-points that include Γ, after a search for lower electronic states, which also tries spin in the main method, and in the others if the gap is narrow. A gap is between the last filled and the first empty level there, a defect's included. The smooth cutoff is centred at 570 eV, or 510 eV in HSE06. The cell's size and c/a are free, and it keeps its hexagonal or cubic shape. The cations are in one fixed quasi-random arrangement. Coordinations are Hoppe's effective ones, with their weighted bond lengths. The layered structure is the wurtzite's own cell, relaxed with each column's mean buckling held at zero, so it needn't be a minimum. Rock salt and zinc blende have a quasi-random arrangement of their own. Two cells' levels are lined up by the mean electrostatic potential at their N atoms. There is no vibrational, surface or interface energy.", "known_errors": ["The checks against measurements give mean differences, for r²SCAN+rVV10 unless another method is named. Our marks were set beforehand. A value's is in brackets, and changes between compositions or stresses have to be within 50% of their size, with 80% going the right way.", "The lattice constant a, against AlScN and GaScN films: 0.8% off on 13 values (mark 1%); the changes are 31% off; 9 of 9 go the right way. This met our marks.", "The ratio c/a, against AlScN, AlBN, GaScN and ZnMgO films: 0.9% off on 20 values (mark 1.5%); the changes are 33% off; 12 of 12 go the right way. This met our marks.", "The HSE06 gap, against AlScN, AlBN, AlYN and ZnMgO films: 12% off on 13 values (mark 10%); the changes are 39% off; 7 of 8 go the right way. This missed our marks.", "The dopant's share past which rock salt is lower than wurtzite, against where it first appears in films: 33% off on 4 values (mark 25%). This missed our marks. It's 49% against 35 to 40% in AlScN, 37% against 58% in ZnMgO, and 19% against 30% in AlCrN.", "Other dopants weren't checked, nor the effects of vacancies or strain.", "VASP's r²SCAN+rVV10 differs by 1% on 7 energies (of 339 meV per formula unit on average).", "In undoped crystals, on 33 energies (of 350 meV per formula unit on average), the differences from the RPA are 3% for r²SCAN+rVV10, 5% for r²SCAN, 9% for PBEsol, 6% for LDA and 4% for HSE06.", "A doped cell's stress-free phases are searched twice, the second time harder. So a lower form may remain.", "Another quasi-random arrangement of the dopants changed 36 energies between phases by 5% on average, and 27 meV per formula unit at most."], "energy_over_the_wurtzite_phase_meV_per_formula_unit": {"layered hexagonal (held flat)": {"r²SCAN+rVV10": 124.9, "r²SCAN": 135.7, "PBEsol": 85.6, "LDA": 76.9, "HSE06": 123.2, "methods_agree_on_the_sign": "yes"}, "rock salt": {"r²SCAN+rVV10": 182.2, "r²SCAN": 227.0, "PBEsol": 97.3, "LDA": 76.2, "HSE06": 186.8, "methods_agree_on_the_sign": "yes"}, "zinc blende": {"r²SCAN+rVV10": 108.9, "r²SCAN": 108.0, "PBEsol": 101.6, "LDA": 104.9, "HSE06": 112.5, "methods_agree_on_the_sign": "yes"}}, "lowest_of_these": {"r²SCAN+rVV10": "wurtzite", "r²SCAN": "wurtzite", "PBEsol": "wurtzite", "LDA": "wurtzite", "HSE06": "wurtzite"}, "changes": {"from": "AlN with Sc on 25% of the cation sites, stress-free", "the layered hexagonal (held flat) phase's energy over the wurtzite phase's, in meV per formula unit": {"r²SCAN+rVV10": 13.3, "r²SCAN": 13.4, "PBEsol": 10.8, "LDA": 10.5, "HSE06": 13.5, "methods_agree_on_the_sign": "yes"}, "the rock salt phase's energy over the wurtzite phase's, in meV per formula unit": {"r²SCAN+rVV10": 24.5, "r²SCAN": 24.6, "PBEsol": 22.8, "LDA": 22.8, "HSE06": 26.5, "methods_agree_on_the_sign": "yes"}, "the zinc blende phase's energy over the wurtzite phase's, in meV per formula unit": {"r²SCAN+rVV10": 9.1, "r²SCAN": 9.1, "PBEsol": 8.2, "LDA": 8.4, "HSE06": 8.8, "methods_agree_on_the_sign": "yes"}, "the wurtzite phase's gap, in eV": {"r²SCAN+rVV10": -0.12, "r²SCAN": -0.15, "PBEsol": -0.08, "LDA": -0.07, "HSE06": -0.1, "methods_agree_on_the_sign": "yes"}, "the wurtzite phase's last filled and first empty levels, in eV": {"HSE06": [0.17, 0.07]}}, "phases": {"wurtzite": {"search": "PET-MAD relaxed 51 starts, of which 51 kept this phase, and r²SCAN+rVV10 refined 2.", "r²SCAN+rVV10": {"a_A": 3.226, "c_A": 5.021, "c_over_a": 1.556, "mean_u": 0.3903, "least_and_most_buckling_of_a_column_A": [0.34, 0.65], "volume_per_cation_site_A3": 22.63, "by_element": {"Al": {"coordination": 4.0, "bond_A": 1.902, "bader_charge_e": 2.49}, "Sc": {"coordination": 4.0, "bond_A": 2.073, "bader_charge_e": 1.88}, "Ca": {"coordination": 4.0, "bond_A": 2.239, "bader_charge_e": 1.42}, "Si": {"coordination": 4.0, "bond_A": 1.788, "bader_charge_e": 3.13}, "N": {"coordination": 3.7, "bond_A": 1.928, "bader_charge_e": -2.33}}}, "r²SCAN": {"a_A": 3.23, "c_A": 5.033}, "PBEsol": {"a_A": 3.232, "c_A": 5.013}, "LDA": {"a_A": 3.208, "c_A": 4.964}, "gap_eV": {"r²SCAN+rVV10": 3.81, "r²SCAN": 3.82, "PBEsol": 3.35, "LDA": 3.33, "HSE06": 4.71}}, "layered hexagonal (held flat)": {"r²SCAN+rVV10": {"a_A": 3.407, "c_A": 4.254, "c_over_a": 1.248, "mean_u": 0.5, "least_and_most_buckling_of_a_column_A": [0.0, 0.0], "volume_per_cation_site_A3": 21.39, "by_element": {"Al": {"coordination": 4.6, "bond_A": 1.972, "bader_charge_e": 2.51}, "Sc": {"coordination": 4.8, "bond_A": 2.103, "bader_charge_e": 1.88}, "Ca": {"coordination": 4.9, "bond_A": 2.217, "bader_charge_e": 1.38}, "Si": {"coordination": 4.5, "bond_A": 1.851, "bader_charge_e": 3.14}, "N": {"coordination": 4.5, "bond_A": 1.997, "bader_charge_e": -2.34}}}, "r²SCAN": {"a_A": 3.412, "c_A": 4.26}, "PBEsol": {"a_A": 3.414, "c_A": 4.245}, "LDA": {"a_A": 3.388, "c_A": 4.204}, "gap_eV": {"r²SCAN+rVV10": 2.29, "r²SCAN": 2.31, "PBEsol": 1.87, "LDA": 1.82, "HSE06": 3.15}, "last_filled_and_first_empty_levels'_shifts_from_the_wurtzite_phase_eV": {"HSE06": [1.14, -0.42]}}, "rock salt": {"search": "PET-MAD relaxed 51 starts, of which 51 kept this phase, and r²SCAN+rVV10 refined 2.", "r²SCAN+rVV10": {"a_A": 4.185, "volume_per_cation_site_A3": 18.32, "by_element": {"Al": {"coordination": 5.8, "bond_A": 2.059, "bader_charge_e": 2.53}, "Sc": {"coordination": 5.9, "bond_A": 2.156, "bader_charge_e": 1.89}, "Ca": {"coordination": 5.9, "bond_A": 2.223, "bader_charge_e": 1.36}, "Si": {"coordination": 6.0, "bond_A": 1.965, "bader_charge_e": 3.1}, "N": {"coordination": 5.8, "bond_A": 2.078, "bader_charge_e": -2.35}}}, "r²SCAN": {"a_A": 4.191}, "PBEsol": {"a_A": 4.186}, "LDA": {"a_A": 4.151}, "gap_eV": {"r²SCAN+rVV10": 1.94, "r²SCAN": 1.96, "PBEsol": 1.46, "LDA": 1.38, "HSE06": 2.79}, "last_filled_and_first_empty_levels'_shifts_from_the_wurtzite_phase_eV": {"HSE06": [1.11, -0.82]}}, "zinc blende": {"search": "PET-MAD relaxed 51 starts, of which 51 kept this phase, and r²SCAN+rVV10 refined 2.", "r²SCAN+rVV10": {"a_A": 4.503, "volume_per_cation_site_A3": 22.83, "by_element": {"Al": {"coordination": 4.0, "bond_A": 1.908, "bader_charge_e": 2.48}, "Sc": {"coordination": 4.0, "bond_A": 2.064, "bader_charge_e": 1.86}, "Ca": {"coordination": 4.0, "bond_A": 2.225, "bader_charge_e": 1.4}, "Si": {"coordination": 4.0, "bond_A": 1.788, "bader_charge_e": 3.12}, "N": {"coordination": 3.8, "bond_A": 1.933, "bader_charge_e": -2.32}}}, "r²SCAN": {"a_A": 4.509}, "PBEsol": {"a_A": 4.507}, "LDA": {"a_A": 4.47}, "gap_eV": {"r²SCAN+rVV10": 2.77, "r²SCAN": 2.81, "PBEsol": 2.33, "LDA": 2.32, "HSE06": 3.55}, "last_filled_and_first_empty_levels'_shifts_from_the_wurtzite_phase_eV": {"HSE06": [0.31, -0.86]}}}, "r²SCAN+rVV10_structure_of_the_wurtzite_phase": {"cell_A": [[9.679, 0.0, 0.0], [0.0, 11.176, 0.0], [0.0, 0.0, 10.041]], "fractional_positions": {"Al": "0.9985 0.0049 0.0016; 0.1629 0.2500 0.0033; 0.9988 0.1635 0.2508; 0.1606 0.4054 0.2472; 0.9928 0.0015 0.5013; 0.1541 0.2529 0.5009; 0.9960 0.1695 0.7532; 0.1592 0.4115 0.7542; 0.0001 0.4936 0.9931; 0.1594 0.9229 0.2567; 0.9941 0.4960 0.5104; 0.1566 0.7535 0.5153; 0.9889 0.6641 0.7466; 0.1588 0.9234 0.7477; 0.3324 0.1737 0.2637; 0.5034 0.4120 0.2566; 0.5091 0.2500 0.4992; 0.3322 0.4952 0.0067; 0.5031 0.7484 0.9965; 0.5080 0.9221 0.2590; 0.5108 0.7509 0.5055; 0.5052 0.9129 0.7453; 0.8360 0.2466 0.9990; 0.6688 0.1633 0.2589; 0.6748 0.9984 0.5043; 0.8348 0.2510 0.5036; 0.6737 0.1657 0.7482; 0.6643 0.5025 0.9954; 0.8346 0.7510 0.9968; 0.8335 0.9224 0.2534; 0.6788 0.5018 0.5045; 0.8342 0.7509 0.5097; 0.6776 0.6705 0.7553; 0.8392 0.9179 0.7497", "Sc": "0.1591 0.7542 0.9806; 0.3308 0.9980 0.0104; 0.5034 0.2533 0.0028; 0.3329 0.9949 0.4819; 0.3290 0.1635 0.7365; 0.5031 0.4185 0.7381; 0.3341 0.6763 0.2403; 0.3255 0.4979 0.4824; 0.3345 0.6673 0.7422; 0.6729 0.9944 0.9957; 0.8326 0.4084 0.2459; 0.6672 0.6721 0.2424", "Ca": "0.0035 0.6662 0.2521", "Si": "0.8359 0.4154 0.7550", "N": "0.9990 0.0036 0.1932; 0.1660 0.2422 0.1950; 0.9949 0.1652 0.4422; 0.1429 0.4105 0.4363; 0.9958 0.0083 0.6900; 0.1469 0.2548 0.6886; 0.9989 0.1699 0.9429; 0.1679 0.4135 0.9426; 0.0077 0.4779 0.1747; 0.1782 0.7762 0.1795; 0.9980 0.6613 0.4809; 0.1443 0.9103 0.4447; 0.9892 0.4901 0.7042; 0.1495 0.7572 0.7091; 0.9824 0.6534 0.9380; 0.1550 0.9335 0.9325; 0.3347 0.0065 0.2308; 0.5025 0.2469 0.2136; 0.3304 0.1852 0.4559; 0.5194 0.4152 0.4509; 0.3337 0.9823 0.6911; 0.5154 0.2425 0.6883; 0.3241 0.1724 0.9447; 0.4989 0.4281 0.9427; 0.3317 0.4835 0.2048; 0.5018 0.7704 0.1833; 0.3317 0.6854 0.4607; 0.5213 0.9103 0.4461; 0.3141 0.4909 0.6869; 0.5200 0.7499 0.6926; 0.3435 0.6571 0.9549; 0.4984 0.9054 0.9320; 0.6669 0.0047 0.2042; 0.8317 0.2326 0.1873; 0.6733 0.1644 0.4496; 0.8345 0.4144 0.4536; 0.6729 0.0006 0.6967; 0.8340 0.2615 0.6969; 0.6793 0.1703 0.9338; 0.8303 0.4123 0.9331; 0.6549 0.4930 0.1819; 0.8251 0.7717 0.1799; 0.6726 0.6643 0.4528; 0.8346 0.9149 0.4457; 0.6956 0.5035 0.6977; 0.8326 0.7553 0.6981; 0.6691 0.6668 0.9455; 0.8510 0.9115 0.9356"}}, "run_times": ["one phase's search with PET-MAD, and its r²SCAN+rVV10 relaxations in our DFT code, 6 runs (96 atoms): 114 to 392 s each on 8 vCPUs (AMD EPYC, AMD EPYC 9755, Intel Xeon).", "one route's r²SCAN+rVV10 relaxations and elastic bands in our DFT code, with starts and steps from PET-MAD (96 atoms): 676 s on 8 vCPUs (AMD EPYC 9755).", "r²SCAN+rVV10 single points in our DFT code, with a search for lower electronic states and Bader charges (96 atoms): 625 s on 8 vCPUs (AMD EPYC 9755).", "the phases, bands and saddle relaxed again in r²SCAN, in our DFT code, with steps from PET-MAD (96 atoms): 523 s on 8 vCPUs (AMD EPYC 9755).", "r²SCAN single points in our DFT code, with a search for lower electronic states (96 atoms): 331 s on 8 vCPUs (AMD EPYC 9755).", "the phases, bands and saddle relaxed again in PBEsol, in our DFT code, with steps from PET-MAD (96 atoms): 419 s on 8 vCPUs (AMD EPYC 9755).", "PBEsol single points in our DFT code, with a search for lower electronic states (96 atoms): 123 s on 8 vCPUs (AMD EPYC 9755).", "the phases, bands and saddle relaxed again in LDA, in our DFT code, with steps from PET-MAD (96 atoms): 346 s on 8 vCPUs (AMD EPYC 9755).", "LDA single points in our DFT code, with a search for lower electronic states (96 atoms): 61 s on 8 vCPUs (AMD EPYC 9755).", "HSE06 single points in our DFT code, with a search for lower electronic states (96 atoms): 36 s on one H100."]}